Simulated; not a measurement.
{"material": "amorphous SiO₂/largely crystalline HfO₂ with an oxide layer of 50% Nd and 50% W", "family": "dipole layers between amorphous silica and largely crystalline hafnia", "design": {"dopant": "W", "codopant": "Nd", "share": 50}, "added_cations_1e14_per_cm2": {"Nd": 3.63, "W": 3.63}, "method": "Learned potentials made this structure. NEP89 quenched the two films, and PET-MAD relaxed them, and then, with every mass set to 25 u, melted the middle of the stack at 5000 K, held it at 3200 K for 4.5 ps, cooled it to 1400 K in 9 ps and then to 100 K, and relaxed it. r²SCAN in our DFT code at 500 eV (PAW, Γ point, dipole correction) then relaxed it for up to 12 steps, towards 0.12 eV/Å. Atoms tagged 0 stayed where the potentials put them, and those tagged 2 moved as one body. The undoped stacks' and crystalline oxides' values were calculated beforehand in our DFT code, with the same PAW files. A threshold shift is the vacuum step of a blank, which is the same stack with a layer of HfO₂, less this stack's. The learned potential is poor for open 4f shells, so it melted La in place of Nd, and only the DFT relaxation tells the two apart. There Nd is trivalent, with its 4f electrons held in the core, so their levels are left out of the gap.", "check_against_measurements": "This method missed its check: for six elements, differences between mean shifts were 0.32 V off, where 0.25 was allowed and predicting no change gives 0.44. That supports a large change's direction, and not its size. The other quantities are unchecked. No measured shift was compared for Nd. No measured shift was compared for W.", "limits": "There is no silicon channel, gate metal or fixed charge, and the layer was put at the interface by hand. The potentials have no explicit long-range electrostatics. PET-MAD's energies favour large dipoles more than r²SCAN's do, so it probably exaggerates differences between layers. The slab's free faces can set its gap. The melt's height is fixed by an assumed volume for each oxide, which the added thickness mostly repeats.", "note": "This is one small glass. Its step scatters from glass to glass by 0.6 to 1.2 V, depending on the layer, so only the mean of many is a prediction. A state's shares are as our DFT code divides it among the atoms, and another division would give other shares.", "caution": "Some of these results are doubtful; see the notes after them.", "zero_of_the_shifts": "The blank only adds HfO₂ to HfO₂, which should shift nothing, yet its vacuum step lies 0.26 ± 0.05 V from that of the stack with no layer, for an unknown cause. So the zero of these shifts is unsure by about that much, and those from the blank were mostly more negative than the measured ones.", "threshold_shift_of_all_cells_V": {"mean": -0.322, "standard_error": 0.081, "cells": 128, "mean_from_the_stack_with_no_layer": -0.058}, "r2SCAN": {"vacuum_step_hafnia_less_silica_eV": -1.702, "slab_gap_eV": 3.807, "highest_filled_state_shares": {"Si": 0.04, "O": 0.95, "Hf": 0.0, "Nd": 0.01, "W": 0.0}, "lowest_empty_state_shares": {"Si": 0.0, "O": 0.43, "Hf": 0.03, "Nd": 0.03, "W": 0.51}, "threshold_shift_V": 0.101, "largest_force_left_eV_per_angstrom": 1.821, "dopants": {"Nd": {"effective_coordination_number": 5.68, "oxygen_bond_angstrom": 2.386, "share_of_its_oxygens_on_Si": 0.19, "share_of_its_oxygens_on_Hf": 0.29}, "W": {"effective_coordination_number": 3.98, "oxygen_bond_angstrom": 1.793, "share_of_its_oxygens_on_Si": 0.06, "share_of_its_oxygens_on_Hf": 0.29}}, "Si_O_Si_bridges": 46, "oxygens_on_one_Si": 4, "O_O_bonds": 0}, "structure_from_the_learned_potentials": {"cell_angstrom": [10.5, 10.5, 30.0], "elements": "Si Si Si Si O Si O O O O O O O O Si O Si O O O O Si Si O Si O Si Si O Si O Si O O Si O O Si Si O Si O O O Si O Si O O O O O O O O Si O O O Si O O O O O O Si O O O Si O O O O Hf Hf Hf O O Hf O Hf O Hf O O Hf O O Hf Hf O O Hf Hf O O Hf Hf O O O O Hf O O Hf O Hf O O Hf O O O O O O O Hf O O O O Hf Hf O O O O O Hf Hf O O O O O O O O Hf Hf O Nd O O Nd O O O O O O Nd W W O O O O O Nd O W O O O W", "tags": "10110101010010101001100110010000001010010001110011011111001011010101111012222222211112211112212111111122111221212121221211121121221112221212222211111111111111111111111111", "positions_angstrom": [[3.332, 2.363, 12.574], [0.029, 0.477, 6.176], [5.395, 1.109, 11.047], [2.013, 2.352, 9.852], [0.359, 4.674, 5.537], [9.594, 2.674, 10.792], [9.82, 3.483, 7.559], [9.241, 1.285, 11.477], [0.684, 6.24, 7.747], [6.818, 0.449, 11.507], [0.181, 1.954, 5.525], [3.672, 9.9, 7.828], [9.901, 7.555, 9.951], [10.15, 7.222, 5.548], [4.535, 3.767, 9.481], [7.643, 7.976, 5.626], [10.272, 6.225, 9.114], [6.54, 6.491, 7.424], [8.519, 3.264, 5.256], [4.746, 10.473, 10.093], [1.151, 8.219, 11.864], [5.299, 6.483, 8.436], [2.772, 0.63, 7.227], [3.777, 3.918, 12.142], [8.31, 0.026, 11.098], [7.267, 3.893, 7.478], [9.726, 9.904, 8.697], [3.027, 5.241, 12.681], [4.418, 3.445, 7.927], [9.18, 8.419, 6.052], [9.658, 9.838, 5.377], [4.358, 3.107, 6.357], [4.987, 6.878, 5.345], [2.139, 1.494, 8.455], [0.088, 5.092, 11.9], [1.559, 10.446, 6.385], [3.682, 8.953, 12.468], [0.732, 6.16, 6.117], [6.57, 6.749, 5.836], [5.24, 8.003, 9.055], [3.713, 6.039, 6.008], [9.44, 8.628, 7.672], [3.912, 6.239, 7.612], [5.364, 2.544, 10.216], [4.174, 9.236, 9.223], [3.253, 6.542, 11.725], [8.556, 4.02, 8.433], [9.779, 0.637, 7.621], [4.676, 1.44, 12.464], [9.537, 6.164, 12.576], [2.232, 6.563, 5.615], [0.435, 2.628, 9.927], [5.273, 5.252, 9.556], [9.125, 9.266, 11.797], [8.41, 3.17, 9.792], [10.418, 8.701, 10.959], [7.074, 5.351, 5.185], [8.817, 5.601, 8.756], [9.759, 3.721, 12.006], [9.993, 3.36, 5.948], [0.477, 5.391, 10.35], [2.414, 1.75, 11.325], [3.708, 4.437, 5.66], [0.38, 9.822, 9.826], [3.584, 1.677, 6.268], [1.407, 5.008, 12.813], [7.146, 3.866, 5.854], [2.916, 3.705, 9.772], [2.9, 8.538, 9.957], [8.338, 10.187, 9.514], [2.752, 8.11, 11.505], [5.812, 2.971, 5.623], [5.615, 1.416, 16.164], [0.736, 6.691, 24.762], [7.74, 6.691, 24.755], [4.239, 0.072, 23.284], [5.988, 2.737, 24.385], [7.739, 0.074, 23.286], [5.988, 4.207, 22.992], [9.491, 6.736, 22.799], [9.488, 2.736, 24.391], [2.494, 5.643, 19.14], [0.651, 9.644, 19.412], [2.424, 3.083, 19.111], [4.367, 9.728, 19.432], [5.99, 6.735, 22.799], [9.489, 4.208, 23.001], [4.218, 4.291, 19.188], [7.79, 8.146, 20.922], [6.023, 8.45, 19.245], [7.753, 9.586, 19.427], [7.739, 5.322, 23.282], [7.735, 3.884, 24.812], [0.761, 5.571, 21.172], [0.739, 5.324, 23.287], [7.697, 4.428, 19.408], [4.372, 9.613, 17.336], [6.082, 3.166, 18.938], [0.8, 4.308, 19.474], [2.49, 1.72, 20.658], [4.073, 6.993, 16.514], [7.79, 2.91, 20.84], [2.485, 1.488, 22.802], [2.488, 9.46, 23.001], [9.478, 1.732, 20.65], [0.702, 0.313, 21.136], [1.325, 6.614, 15.932], [0.737, 0.074, 23.288], [5.99, 1.484, 22.802], [5.959, 6.982, 20.661], [2.485, 6.738, 22.804], [2.716, 2.516, 14.034], [4.239, 5.323, 23.283], [9.731, 4.372, 15.376], [4.24, 6.689, 24.757], [0.545, 2.186, 16.414], [9.488, 9.459, 22.996], [4.239, 3.882, 24.81], [4.305, 0.381, 21.132], [5.989, 9.456, 22.995], [6.029, 1.827, 20.632], [7.739, 0.363, 21.089], [7.697, 5.644, 21.122], [0.738, 1.442, 24.762], [9.514, 5.667, 19.315], [9.485, 7.052, 20.727], [2.488, 2.736, 24.388], [8.189, 2.254, 16.455], [7.737, 9.133, 24.812], [0.735, 9.134, 24.813], [5.952, 5.644, 19.184], [4.232, 5.612, 21.136], [2.491, 6.802, 20.754], [2.487, 7.987, 24.389], [4.239, 9.131, 24.811], [0.739, 3.884, 24.815], [7.481, 9.763, 17.307], [7.739, 1.442, 24.761], [9.444, 8.322, 18.957], [4.238, 1.44, 24.756], [2.489, 4.209, 22.998], [9.488, 1.487, 22.805], [5.989, 7.985, 24.385], [9.488, 7.986, 24.385], [4.271, 2.869, 20.744], [4.707, 7.739, 13.966], [2.479, 0.177, 19.277], [9.521, 0.346, 19.162], [6.246, 3.674, 16.271], [1.698, 8.507, 17.987], [3.557, 5.582, 14.163], [8.005, 4.788, 17.384], [9.512, 3.092, 18.889], [8.395, 7.197, 15.121], [3.971, 8.132, 20.578], [9.657, 6.535, 17.067], [5.911, 10.232, 16.563], [9.663, 3.211, 16.751], [0.844, 8.106, 20.699], [5.98, 9.423, 15.015], [6.839, 7.211, 12.832], [6.0, 0.468, 19.118], [7.106, 4.848, 14.187], [2.243, 4.039, 15.716], [0.527, 4.617, 17.489], [2.528, 7.827, 16.477], [2.703, 8.892, 15.114], [4.14, 4.094, 17.162], [0.69, 2.819, 20.905], [8.031, 6.258, 13.679]]}, "structure_after_r2SCAN": {"cell_angstrom": [10.5, 10.5, 30.0], "elements": "Si Si Si Si O Si O O O O O O O O Si O Si O O O O Si Si O Si O Si Si O Si O Si O O Si O O Si Si O Si O O O Si O Si O O O O O O O O Si O O O Si O O O O O O Si O O O Si O O O O Hf Hf Hf O O Hf O Hf O Hf O O Hf O O Hf Hf O O Hf Hf O O Hf Hf O O O O Hf O O Hf O Hf O O Hf O O O O O O O Hf O O O O Hf Hf O O O O O Hf Hf O O O O O O O O Hf Hf O Nd O O Nd O O O O O O Nd W W O O O O O Nd O W O O O W", "tags": "10110101010010101001100110010000001010010001110011011111001011010101111012222222211112211112212111111122111221212121221211121121221112221212222211111111111111111111111111", "positions_angstrom": [[3.401, 2.437, 12.574], [0.029, 0.477, 6.176], [5.434, 1.136, 11.023], [2.036, 2.366, 9.854], [0.359, 4.674, 5.537], [9.628, 2.681, 10.796], [9.82, 3.483, 7.559], [9.27, 1.289, 11.475], [0.684, 6.24, 7.747], [6.848, 0.473, 11.504], [0.181, 1.954, 5.525], [3.672, 9.9, 7.828], [9.912, 7.549, 9.947], [10.15, 7.222, 5.548], [4.552, 3.781, 9.473], [7.643, 7.976, 5.626], [10.276, 6.219, 9.109], [6.54, 6.491, 7.424], [8.519, 3.264, 5.256], [4.79, 10.489, 10.08], [1.159, 8.22, 11.863], [5.299, 6.483, 8.436], [2.772, 0.63, 7.227], [3.845, 3.999, 12.145], [8.334, 0.034, 11.102], [7.267, 3.893, 7.478], [9.726, 9.904, 8.697], [3.083, 5.311, 12.708], [4.418, 3.445, 7.927], [9.18, 8.419, 6.052], [9.658, 9.838, 5.377], [4.358, 3.107, 6.357], [4.987, 6.878, 5.345], [2.139, 1.494, 8.455], [0.143, 5.1, 11.879], [1.559, 10.446, 6.385], [3.617, 9.067, 12.551], [0.732, 6.16, 6.117], [6.57, 6.749, 5.836], [5.239, 8.006, 9.052], [3.713, 6.039, 6.008], [9.44, 8.628, 7.672], [3.912, 6.239, 7.612], [5.401, 2.564, 10.188], [4.196, 9.254, 9.224], [3.355, 6.641, 11.795], [8.556, 4.02, 8.433], [9.779, 0.637, 7.621], [4.721, 1.489, 12.431], [9.58, 6.179, 12.53], [2.232, 6.563, 5.615], [0.457, 2.618, 9.917], [5.292, 5.259, 9.552], [9.138, 9.266, 11.795], [8.436, 3.184, 9.807], [10.427, 8.694, 10.954], [7.074, 5.351, 5.185], [8.817, 5.601, 8.756], [9.837, 3.716, 12.015], [9.993, 3.36, 5.948], [0.496, 5.377, 10.321], [2.439, 1.825, 11.355], [3.708, 4.437, 5.66], [0.384, 9.817, 9.822], [3.584, 1.677, 6.268], [1.474, 5.078, 12.757], [7.146, 3.866, 5.854], [2.935, 3.722, 9.769], [2.933, 8.595, 10.005], [8.346, 10.195, 9.518], [2.772, 8.181, 11.554], [5.812, 2.971, 5.623], [6.238, 1.454, 15.851], [1.319, 7.109, 24.661], [8.322, 7.108, 24.654], [4.822, 0.49, 23.183], [6.571, 3.154, 24.284], [8.321, 0.491, 23.185], [6.571, 4.625, 22.891], [10.074, 7.153, 22.698], [10.07, 3.154, 24.29], [3.102, 6.015, 19.04], [1.28, 10.036, 19.404], [2.989, 3.482, 19.004], [4.873, 10.025, 19.403], [6.572, 7.152, 22.698], [10.072, 4.625, 22.899], [4.803, 4.658, 19.1], [8.403, 8.543, 20.762], [6.571, 8.776, 19.141], [8.32, 9.946, 19.281], [8.322, 5.739, 23.18], [8.317, 4.302, 24.711], [1.368, 6.007, 21.044], [1.322, 5.741, 23.186], [8.281, 4.769, 19.365], [4.933, 9.814, 17.293], [6.685, 3.483, 18.862], [1.388, 4.711, 19.384], [3.075, 2.153, 20.566], [4.62, 7.151, 16.392], [8.361, 3.276, 20.783], [3.068, 1.905, 22.701], [3.07, 9.878, 22.9], [10.056, 2.109, 20.559], [1.277, 0.721, 21.048], [1.808, 7.399, 16.5], [1.319, 0.492, 23.186], [6.573, 1.902, 22.7], [6.538, 7.349, 20.572], [3.068, 7.156, 22.702], [2.876, 2.593, 14.063], [4.821, 5.74, 23.182], [10.267, 4.487, 15.31], [4.823, 7.106, 24.656], [1.126, 2.412, 16.583], [10.07, 9.876, 22.894], [4.822, 4.299, 24.709], [4.862, 0.775, 21.038], [6.572, 9.874, 22.894], [6.603, 2.147, 20.525], [8.301, 0.74, 20.969], [8.297, 6.039, 21.037], [1.321, 1.859, 24.661], [10.068, 6.021, 19.209], [10.089, 7.435, 20.61], [3.071, 3.153, 24.286], [8.796, 2.369, 16.564], [8.32, 9.55, 24.711], [1.318, 9.551, 24.712], [6.541, 5.975, 19.104], [4.794, 6.008, 21.023], [3.096, 7.277, 20.597], [3.07, 8.404, 24.288], [4.822, 9.548, 24.71], [1.321, 4.302, 24.714], [8.009, 9.927, 17.146], [8.321, 1.859, 24.66], [10.136, 8.656, 18.803], [4.82, 1.857, 24.655], [3.071, 4.626, 22.897], [10.071, 1.905, 22.704], [6.572, 8.402, 24.284], [10.07, 8.403, 24.284], [4.859, 3.262, 20.638], [4.766, 7.81, 13.921], [3.037, 0.66, 19.179], [10.107, 0.678, 19.103], [6.838, 3.658, 16.385], [2.96, 8.756, 18.618], [3.593, 5.672, 14.199], [8.604, 4.949, 17.316], [10.108, 3.448, 18.869], [8.692, 7.224, 15.149], [4.68, 8.528, 20.716], [10.133, 6.786, 16.99], [6.434, 10.283, 16.36], [10.2, 3.444, 16.761], [1.386, 8.544, 20.726], [6.345, 9.304, 14.921], [6.865, 7.13, 13.008], [6.536, 0.77, 19.024], [7.436, 4.803, 14.353], [2.804, 4.025, 15.835], [1.079, 4.937, 17.37], [3.322, 8.279, 16.816], [3.292, 9.279, 15.381], [4.739, 4.271, 17.094], [1.273, 3.233, 20.83], [8.191, 6.269, 13.76]]}, "notes_on_the_results": {"known_limit": "Where our DFT code holds a lanthanide's 4f shell in the core, it uses pslibrary's PAW files with an added f projector. That projector was set by agreement with VASP, so a repeat in VASP isn't wholly independent. "}, "run_times": ["melt and quench of 2 cells with the learned potential PET-MAD, 64 runs (170 atoms): 2,180 to 5,684 s each on 4 vCPUs (AMD EPYC, Intel Xeon).", "r²SCAN relaxation in our DFT code, 128 runs (170 atoms): 143 to 1,262 s each on 16 vCPUs (AMD EPYC, Intel Xeon).", "HSE06 single point in our DFT code, 4 runs (170 atoms): 430 to 771 s each on 16 vCPUs (AMD EPYC, Intel Xeon)."]}